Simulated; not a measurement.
{"title": "A matched pair for the selective deposition of Mo: MoCl₅, with SiMe₃(NMe₂) as the inhibitor, on oxidised Ru and on SiO₂", "precursor": "MoCl₅ [molybdenum pentachloride]", "inhibitor": "SiMe₃(NMe₂) [(dimethylamino)trimethylsilane]", "co-reactant": "H₂ [hydrogen]", "series": ["Selective deposition: MoCl₅ [molybdenum pentachloride], after SiMe₃(NMe₂) [(dimethylamino)trimethylsilane], on two surfaces. The first is each member in turn, and the second is amorphous SiO₂ with 4.1 OH per nm²", "Selective deposition: MoCl₅ [molybdenum pentachloride], after each inhibitor, on two surfaces. The first is a disordered RuO₂ layer on Ru(0001), with 3.8 OH per nm² (a model of ruthenium's native oxide), and the second is amorphous SiO₂ with 4.1 OH per nm²"], "method": "Plane-wave PAW DFT, on periodic slabs. Learned potentials quenched any glass and proposed the poses and paths, and r²SCAN+rVV10 refined the lowest, so it gives the structures, bond lengths and charges. The other functionals' energies are single points on those structures, with hybrids only where the slab has a gap. A lower pose or path may exist, and only a few sorts of first reaction were searched. On a layer those were up to three sorts at what is left of the surface, and one attack on the inhibitor.", "known_errors": "Such calculations failed our test of whether they predict a measured selectivity. A kinetic rule, which we fixed beforehand, turned their energies into a call of growth on one surface, on the other, or with no selectivity. It was right for 22 of 50 published cases (44%), where always saying “no selectivity” is right for 25. Of the 25 selective cases it got 6 and had 3 backwards, and it called 9 of the other 25 selective. Where all the functionals agreed it was right for 19 of 38. On 24 further cases it got 11, as does that same guess. This tests the slabs, the energies and that rule together, and says nothing of any one energy's accuracy. The simpler comparisons of rates that are given here weren't tested themselves, and neither they nor the methods' agreement should be read as a forecast of whether or where a film grows. Each surface is one small, ideal patch, which is taken to stay as it is. A rate is that of the most reactive site that was found, however scarce, so a face with few such sites can seem as reactive as one with many. Steps, grain boundaries, dirt, later reactions, the precursor's decomposition in the gas and the growth of nuclei are left out, so a ratio of first steps' rates isn't a film's selectivity. This method's transition states missed our check against measurements: r²SCAN+rVV10 put 18 of 19, mostly of small molecules on silicon and metals, lower against the gas than experiments do, and was off by 0.38 eV on average (76% of their mean size, or 3.7 decades in a rate at 250 °C), and rev-vdW-DF2 by 0.30 eV (59%). A second check judged r²SCAN+rVV10's mean errors by pass marks that we fixed beforehand. Its measurements are mostly of small molecules, and its desorptions mostly of weakly bound ones, near 200 K. The 55 free-energy barriers to desorption from metals were 22% off, mostly too high, which passes, but is no better than guessing one value for all (rev-vdW-DF2 was 30% off, mostly too low, and misses). Without Au and Ag r²SCAN+rVV10's error is 32%, which would miss. The 31 on bare oxides and graphite were 18% off, which passes (rev-vdW-DF2 was 29% off, and misses). The 20 prefactors of desorption were 1.5 decades off, mostly too high, which only just passes, but is no better than guessing one value for all. The 16 free-energy barriers to a first reaction on metals were 26% off, mostly too low, which misses (rev-vdW-DF2 was 26% off, mostly too low, and misses). The 14 free-energy barriers to a layer's decomposition on metals were 51% off, mostly too high, which misses, and is no better than guessing one value for all (rev-vdW-DF2 was 50% off, and misses). The worst was four times too high, in a perfect layer that left its fragments no free site, and 3 more layers gave no value. The 10 chances that a precursor reacts at a collision were 4.2 decades off, too high in 8, which misses, and is no better than guessing one value for all (rev-vdW-DF2 was 4.0 decades off, too high in 8, and misses). About half of those references are our estimates from the dose that saturates a face, whereas the calculation is for its best site. The 12 chances that H₂ or CH₄ reacts at a collision with a metal were 1.6 decades off, too high in 12, which passes (rev-vdW-DF2 was 1.0 decades off, too high in 10, and passes). The 43 full layers' densities were 27% off, which misses. On metals the outcome was right for 42 of 43 molecules that react on heating, and 18 of 27 that leave whole, which misses. Another 5 of its slowest cases hadn't ended. No rate was checked for a precursor of Mo, Ru or Hf, on a native oxide, or for any precursor on a layer. The SiO₂ slab isn't in its lowest form. The values here count from the slab as it was prepared, unless they say otherwise.", "definitions": "Energies are electronic ones, in eV, with no zero-point term. A binding energy, a top and a reaction energy count from the surface and the molecule apart, and are negative where they lie lower. A reaction's top is its highest saddle, or what stands in for one, and its products may lie higher still. Its barrier is that top above the whole molecule's bound state, as it's given. No barrier was searched between that state and the gas or a path's start, so the desorption barrier is taken as the binding's size. A reaction's values are those of the site where its path was followed, and its product may lie lower at another. A table of the fastest reaction's rates takes each method's own fastest at each temperature. But on a layer each reaction's way in from the gas was followed too, and gives the top where it's the harder step. A layer's loss counts from the intact layer, with any co-reactant apart. It's that of one of the better-held molecules, so a weaker one may go sooner, and the last ones later. A method that has no value for it is given r²SCAN+rVV10's in the fates. Those and the uptakes are a freshly dosed layer's, before any co-reactant. A star marks what is bound to the surface, and ·H a molecule or ligand that has taken up a hydrogen.", "rates": {"about": "Rates are by transition-state theory, from each named method's energies on r²SCAN+rVV10's structures, with a value for each temperature. The spread is the range of the methods' logarithms. rev-vdW-DF2 and optB88-vdW are close kin, so their agreement shows little. Gases are ideal, with their translation, rigid rotation, symmetry number and spin. Calculated vibrations are r²SCAN+rVV10's harmonic ones, of the whole molecule and of the surface's light atoms that it engages. A small imaginary one counts as real, and any under 50 cm⁻¹ is raised to that. Vibrations from the clean face are r²SCAN+rVV10's harmonic ones for the same sort of state without the inhibitor, so they leave out any entropy that crowding takes. Estimated vibrations come from a rule of ours, which turns a gas's rigid motions into soft vibrations and is fitted to calculated ones, so their prefactors are only typical ones. On 919 calculated states, most of them outside that fit, it misses the free energy's thermal part by 12% on average (about 13-fold in a rate at 280 °C), and by far more with bulky ligands, so it's shifted to match a like calculated state where there is one. Every site is taken to cover 0.2 nm², to match the calculated one, to ignore its neighbours and to trap each molecule that strikes it while it's empty. Desorption follows from that by detailed balance. “At once” marks a constant over kT/h, about 10¹³ s⁻¹, where this theory fails and no spread is given. A reaction's rate is how fast an unreacted site is converted for good, if that were its only reaction. A product can fall back until its by-product leaves, or until a further step uses it up, which is assumed to take a second. Only the time that a site spends unreacted is counted, so a rate can exceed that step's. A layer's group that leaves as a molecule counts as lost only once it's in the gas. The rate includes the wait for a molecule, so it can't exceed the collisions, and methods that all reach that limit may still differ on the barrier. Tunnelling, other conformers and a weakly bound molecule's free gliding are left out, so the spread isn't the whole error. These are single steps on an ideal face, and not rates of growth.", "celsius": [250, 400, 550], "pressures_Pa": {"precursor": 10, "inhibitor": 100, "co-reactant": 100}}, "surfaces": {"oxidised Ru": {"is": "a disordered RuO₂ layer on Ru(0001), with 3.8 OH per nm² (a model of ruthenium's native oxide)", "note": "This is one patch of 1.6 nm², whose sites differ from each other and from other patches', and it has many forms of much the same energy. Its thickness and oxygen content were set, and not calculated. In r²SCAN+rVV10 some of its Ru have weak moments, which weren't checked against a measurement.", "work_function_eV": {"r²SCAN+rVV10": 5.54}}, "SiO₂": {"is": "amorphous SiO₂ with 4.1 OH per nm²", "note": "This is one patch of 1.5 nm² of one glass, whose sites differ from each other and from other patches'. It has strained small rings, and hollows about 5 Å deep.", "slab's_band_edges_from_the_vacuum_eV": {"r²SCAN+rVV10": {"highest_filled": -8.15, "lowest_empty": -1.93}, "HSE06-D3(BJ)": {"highest_filled": -9.09, "lowest_empty": -1.75}}}}, "precursor_on_the_clean_surfaces": {"oxidised Ru": {"cell": "1.57 nm², 132 atoms before the gas, 1×1 k-points and 540 eV", "doubts": ["Some of these results are doubtful; see the notes after them."], "whole_molecule": {"held_by": "1 bond between its Mo and the face's O, 2 bonds between its Cl and the face's Ru and 1 hydrogen bond between its Cl and the face's H", "shortest_distances_Å": {"its Mo to the face's O": 1.87, "its Cl to the face's Ru": 2.32, "its Cl to the face's H": 2.2}, "its_most_stretched_bond": "Mo–Cl, by 16%", "bader_charge_of_the_bound_molecule_e": -0.17, "binding_energy_eV": {"r²SCAN+rVV10": -2.69, "rev-vdW-DF2": -2.16, "optB88-vdW": -2.38, "spread": "0.53 eV (20%)"}, "vibrations": "calculated", "desorption": {"log10_prefactor_per_second_at_400_C": 18.1, "log10_rate_constant_per_second": {"r²SCAN+rVV10": [-6.6, -1.1, 2.4], "rev-vdW-DF2": [-1.5, 2.9, 5.7], "optB88-vdW": [-3.6, 1.3, 4.3], "spread": [5.1, 4.0, 3.3]}}}, "fastest_reaction_by_r²SCAN+rVV10_at_400_C": {"equation": "MoCl₅ → MoCl₄* + Cl*", "doubts": ["Some of these results are doubtful; see the notes after them."], "sort": "scission of its Mo–Cl bond", "lengths_at_its_top_Å": {"Mo–Cl, parting": 3.28}, "bader_charge_of_the_gas's_atoms_at_its_end_e": -0.11, "barrier_eV": {"r²SCAN+rVV10": 0.44, "rev-vdW-DF2": 0.41, "optB88-vdW": 0.38, "spread": "0.06 eV (14%)"}, "top_eV": {"r²SCAN+rVV10": -2.25, "rev-vdW-DF2": -1.75, "optB88-vdW": -1.99, "spread": "0.50 eV (22%)"}, "reaction_energy_eV": {"r²SCAN+rVV10": -2.77, "rev-vdW-DF2": -2.17, "optB88-vdW": -2.41, "spread": "0.60 eV (22%)"}, "vibrations": "calculated", "log10_prefactor_per_second_at_400_C": 12.3, "notes_on_the_results": {"doubts": ["By r²SCAN+rVV10 at 400 °C its product mostly falls back, so its rate rests on the assumed further step, and would be higher if that is quicker.", "Another proposed path, which might be lower, came to nothing in DFT."]}}, "log10_rate_of_the_fastest_reaction_per_site_per_second": {"r²SCAN+rVV10": [0.6, 0.4, 0.3], "rev-vdW-DF2": [-0.1, -0.1, -1.8], "optB88-vdW": [0.2, 0.1, -0.4], "spread": [0.7, 0.5, 2.1]}, "notes_on_the_results": {"doubts": ["The face has rearranged under the bound molecule, in that 1 of its Ru–O bonds parted. The binding includes that, and no barrier to it was searched for.", "In r²SCAN+rVV10 the sizes of the face's moments grow by 3 μB in all under the bound molecule, and the binding includes that change."]}}, "SiO₂": {"cell": "1.45 nm², 101 atoms before the gas, 1×1 k-points and 540 eV", "whole_molecule": {"held_by": "1 bond between its Mo and the face's O and 1 hydrogen bond between its Cl and the face's H", "shortest_distances_Å": {"its Mo to the face's O": 2.28, "its Cl to the face's H": 2.11}, "bader_charge_of_the_bound_molecule_e": -0.04, "binding_energy_eV": {"r²SCAN+rVV10": -1.08, "rev-vdW-DF2": -0.9, "optB88-vdW": -1.18, "HSE06-D3(BJ)": -1.15, "spread": "0.28 eV (26%)"}, "vibrations": "calculated", "desorption": {"log10_prefactor_per_second_at_400_C": 17.6, "log10_rate_constant_per_second": {"r²SCAN+rVV10": [8.3, 10.4, 11.7], "rev-vdW-DF2": [10.0, 11.7, 12.8], "optB88-vdW": [7.4, 9.7, 11.1], "HSE06-D3(BJ)": [7.6, 9.9, 11.3], "spread": [2.6, 2.0, 1.7]}}}, "fastest_reaction_by_r²SCAN+rVV10_at_400_C": {"equation": "O–H* + MoCl₅ → O–MoCl₄* + HCl", "doubts": ["Some of these results are doubtful; see the notes after them."], "sort": "exchange of its Cl with the face's O–H", "lengths_at_its_top_Å": {"O–H, parting": 1.83, "H–Cl, forming": 1.31, "Mo–O, forming": 1.96}, "barrier_eV": {"r²SCAN+rVV10": 0.66, "rev-vdW-DF2": 0.6, "optB88-vdW": 0.56, "HSE06-D3(BJ)": 0.64, "spread": "0.10 eV (15%)"}, "top_eV": {"r²SCAN+rVV10": -0.41, "rev-vdW-DF2": -0.31, "optB88-vdW": -0.62, "HSE06-D3(BJ)": -0.51, "spread": "0.31 eV (76%)"}, "reaction_energy_with_the_by_product_in_the_gas_eV": {"r²SCAN+rVV10": -0.2, "rev-vdW-DF2": -0.15, "optB88-vdW": -0.4, "HSE06-D3(BJ)": -0.35, "spread": "0.25 eV (125%)"}, "the_same_with_the_product_settled_to_a_lower_form_which_the_rates_do_not_use_eV": {"r²SCAN+rVV10": -0.67, "rev-vdW-DF2": -0.5, "optB88-vdW": -0.65, "HSE06-D3(BJ)": -0.72, "spread": "0.22 eV (33%)"}, "desorption_barrier_of_the_by_product_eV": {"r²SCAN+rVV10": 0.34, "rev-vdW-DF2": 0.31, "optB88-vdW": 0.4, "HSE06-D3(BJ)": 0.37, "spread": "0.09 eV (26%)"}, "vibrations": "calculated", "log10_prefactor_per_second_at_400_C": 13.3, "notes_on_the_results": {"doubts": ["Another proposed path, which might be lower, came to nothing in DFT."]}}, "log10_rate_of_the_fastest_reaction_per_site_per_second": {"r²SCAN+rVV10": [3.1, 2.3, 1.8], "rev-vdW-DF2": [2.2, 1.6, 1.2], "optB88-vdW": [4.1, 3.7, 3.1], "HSE06-D3(BJ)": [3.8, 3.0, 2.4], "spread": [1.9, 2.1, 1.9]}, "other_reactions": [{"equation": "MoCl₅ → MoCl₄* + Cl*", "no_result": "DFT followed it, but its top, its product or its rate was unsound, so its values are left out. As calculated it wasn't clearly faster than those that are given, though it might be."}]}}, "inhibitor_on_the_clean_surfaces": {"oxidised Ru": {"cell": "1.57 nm², 132 atoms before the gas, 1×1 k-points and 540 eV", "doubts": ["Some of these results are doubtful; see the notes after them."], "whole_molecule": {"held_by": "1 bond between its N and the face's Ru", "shortest_distances_Å": {"its N to the face's Ru": 2.16}, "its_most_stretched_bond": "Si–N, by 7%", "bader_charge_of_the_bound_molecule_e": 0.31, "binding_energy_eV": {"r²SCAN+rVV10": -1.6, "rev-vdW-DF2": -1.3, "optB88-vdW": -1.5, "spread": "0.30 eV (19%)"}, "vibrations": "calculated", "desorption": {"log10_prefactor_per_second_at_400_C": 19.5, "log10_rate_constant_per_second": {"r²SCAN+rVV10": [5.8, 8.9, 10.8], "rev-vdW-DF2": [8.7, 11.1, 12.6], "optB88-vdW": [6.8, 9.6, 11.4], "spread": [2.9, 2.2, 1.8]}}}, "fastest_reaction_by_r²SCAN+rVV10_at_400_C": {"equation": "O–H* + SiMe₃(NMe₂) → O–SiMe₃* + HNMe₂", "sort": "exchange of its NMe₂ with the face's O–H", "lengths_at_its_top_Å": {"O–H, parting": 0.97, "H–N, forming": 3.03, "Si–O, forming": 1.88}, "barrier_eV": {"r²SCAN+rVV10": 0.94, "rev-vdW-DF2": 0.86, "optB88-vdW": 0.86, "spread": "0.08 eV (9%)"}, "top_eV": {"r²SCAN+rVV10": -0.66, "rev-vdW-DF2": -0.45, "optB88-vdW": -0.64, "spread": "0.21 eV (32%)"}, "reaction_energy_with_the_by_product_in_the_gas_eV": {"r²SCAN+rVV10": -0.9, "rev-vdW-DF2": -0.78, "optB88-vdW": -0.87, "spread": "0.12 eV (13%)"}, "the_same_with_the_product_settled_to_a_lower_form_which_the_rates_do_not_use_eV": {"r²SCAN+rVV10": -1.12, "rev-vdW-DF2": -0.94, "optB88-vdW": -1.1, "spread": "0.18 eV (16%)"}, "desorption_barrier_of_the_by_product_eV": {"r²SCAN+rVV10": 1.59, "rev-vdW-DF2": 1.36, "optB88-vdW": 1.51, "spread": "0.23 eV (14%)"}, "vibrations": "calculated and estimated", "log10_prefactor_per_second_at_400_C": 15.0}, "log10_rate_of_the_fastest_reaction_per_site_per_second": {"r²SCAN+rVV10": [4.7, 3.9, 3.3], "rev-vdW-DF2": [2.9, 2.3, 2.0], "optB88-vdW": [4.6, 3.8, 3.2], "spread": [1.8, 1.6, 1.3]}, "other_reactions": [{"equation": "SiMe₃(NMe₂) → SiC₅H₁₅N(H)*, with what it took from the face in brackets", "r²SCAN+rVV10": {"reaction_energy_eV": -1.49}, "notes_on_the_results": {"doubts": ["No barrier was found.", "At 400 °C its product mostly falls back."]}}, {"equation": "SiMe₃(NMe₂) → C₅H₁₄NSi* + H*, by C–H scission", "r²SCAN+rVV10": {"top_eV": -0.26, "reaction_energy_eV": -2.32}}], "notes_on_the_results": {"doubts": ["The face has rearranged under the bound molecule, in that 1 of its Ru–O bonds parted. The binding includes that, and no barrier to it was searched for.", "In r²SCAN+rVV10 the sizes of the face's moments grow by 3 μB in all under the bound molecule, and the binding includes that change."]}}, "SiO₂": {"cell": "1.45 nm², 101 atoms before the gas, 1×1 k-points and 540 eV", "whole_molecule": {"held_by": "1 hydrogen bond between its N and the face's H", "shortest_distances_Å": {"its N to the face's H": 1.61}, "its_most_stretched_bond": "Si–N, by 3%", "bader_charge_of_the_bound_molecule_e": 0.12, "binding_energy_eV": {"r²SCAN+rVV10": -1.08, "rev-vdW-DF2": -1.06, "optB88-vdW": -1.3, "HSE06-D3(BJ)": -1.18, "ωB97M-V": -1.06, "spread": "0.24 eV (22%)"}, "vibrations": "calculated", "desorption": {"log10_prefactor_per_second_at_400_C": 18.2, "log10_rate_constant_per_second": {"r²SCAN+rVV10": [8.8, 10.9, 12.2], "rev-vdW-DF2": [9.0, 11.1, 12.4], "optB88-vdW": [6.7, 9.3, 10.9], "HSE06-D3(BJ)": [7.9, 10.2, 11.7], "ωB97M-V": [9.1, 11.1, 12.4], "spread": [2.4, 1.8, 1.5]}}}, "fastest_reaction_by_r²SCAN+rVV10_at_400_C": {"equation": "O–H* + SiMe₃(NMe₂) → O–SiMe₃* + HNMe₂", "doubts": ["Some of these results are doubtful; see the notes after them."], "sort": "exchange of its NMe₂ with the face's O–H", "lengths_at_its_top_Å": {"O–H, parting": 2.16, "H–N, forming": 1.02, "Si–O, forming": 1.93}, "barrier_eV": {"r²SCAN+rVV10": 0.45, "rev-vdW-DF2": 0.48, "optB88-vdW": 0.43, "HSE06-D3(BJ)": 0.54, "ωB97M-V": 0.38, "spread": "0.16 eV (36%)"}, "top_eV": {"r²SCAN+rVV10": -0.64, "rev-vdW-DF2": -0.59, "optB88-vdW": -0.87, "HSE06-D3(BJ)": -0.64, "ωB97M-V": -0.68, "spread": "0.28 eV (44%)"}, "reaction_energy_with_the_by_product_in_the_gas_eV": {"r²SCAN+rVV10": -0.99, "rev-vdW-DF2": -0.92, "optB88-vdW": -1.02, "HSE06-D3(BJ)": -1.01, "ωB97M-V": -1.0, "spread": "0.10 eV (10%)"}, "desorption_barrier_of_the_by_product_eV": {"r²SCAN+rVV10": 0.51, "rev-vdW-DF2": 0.47, "optB88-vdW": 0.66, "HSE06-D3(BJ)": 0.54, "ωB97M-V": 0.54, "spread": "0.19 eV (37%)"}, "vibrations": "calculated", "log10_prefactor_per_second_at_400_C": 12.1, "notes_on_the_results": {"doubts": ["An approximate top stands in for its transition state, so its rate is rough.", "Its top is a saddle that a separate search of ours found, and wasn't converged again here."]}}, "log10_rate_of_the_fastest_reaction_per_site_per_second": {"r²SCAN+rVV10": [3.3, 2.4, 1.7], "rev-vdW-DF2": [2.8, 2.0, 1.4], "optB88-vdW": [5.1, 4.1, 3.2], "HSE06-D3(BJ)": [3.3, 2.3, 1.7], "ωB97M-V": [3.7, 2.6, 2.0], "spread": [2.3, 2.1, 1.8]}}}, "inhibitor_layers": {"oxidised Ru": {"form": "a layer of SiC₃H₉ from SiMe₃(NMe₂), held by Si–O bonds, in place of some of the face's H (SiMe₃(NMe₂) + H* → SiC₃H₉* + C₂H₇N)", "molecules_in_the_cell": 4, "molecules_per_nm2": 2.5, "height_Å": 3.3, "bonds_to_the_face": {"Si–O": {"for_each_molecule": 1.0, "mean_Å": 1.68}}, "share_of_the_face_hidden_from_above": 0.79, "widest_opening_from_above_Å": 2.2, "widest_opening_with_one_missing_Å": 6.3, "face's_protons_left_in_the_cell": {"O–H": 2}, "energy_of_adding_the_first_eV": {"r²SCAN+rVV10": -1.12, "rev-vdW-DF2": -0.94, "optB88-vdW": -1.1, "spread": "0.18 eV (16%)"}, "loss_by_heat": {"equation": "C₃H₉OSi* + H* → C₃H₁₀OSi", "doubts": ["Some of these results are doubtful; see the notes after them."], "top_eV": {"r²SCAN+rVV10": 0.75, "rev-vdW-DF2": 0.61, "optB88-vdW": 0.64, "spread": "0.14 eV (19%)"}, "note": "In r²SCAN+rVV10 its top is crossed far faster than this, and the rate is set by the escape of what leaves.", "reaction_energy_with_the_by_product_adsorbed_eV": {"r²SCAN+rVV10": 0.34, "rev-vdW-DF2": 0.22, "optB88-vdW": 0.23, "spread": "0.12 eV (35%)"}, "reaction_energy_with_the_by_product_in_the_gas_eV": {"r²SCAN+rVV10": 2.06, "rev-vdW-DF2": 1.59, "optB88-vdW": 1.88, "spread": "0.47 eV (23%)"}, "vibrations": "calculated", "log10_rate_per_molecule_per_second": {"r²SCAN+rVV10": [0.4, 4.6, 7.2], "rev-vdW-DF2": [4.9, 8.1, 9.9], "optB88-vdW": [2.2, 5.9, 8.3], "spread": [4.5, 3.5, 2.7]}, "notes_on_the_results": {"doubts": ["The step C₃H₉OSi* + H* → C₃H₁₀OSi uses up a cell's 2 remaining acidic H, so by itself it can take at most 2 of its 4 molecules, and only thins the layer.", "The layer is crowded, in that its weakest molecule gains 0.6 eV less than a lone one in r²SCAN+rVV10. Any one molecule's loss can relieve that, so a fast loss may only thin the layer."]}}, "loss_by_H₂": {"equation": "C₃H₉OSi* + H₂ → C₃H₁₀OSi + H*", "doubts": ["An estimate of a top's vibrations is raised by 0.07 eV at 500 K, which is the median excess of the calculated ones in like losses.", "Some of these results are doubtful; see the notes after them."], "top_eV": {"r²SCAN+rVV10": 0.23, "rev-vdW-DF2": 0.27, "optB88-vdW": 0.24, "spread": "0.04 eV (17%)"}, "reaction_energy_with_the_by_product_in_the_gas_eV": {"r²SCAN+rVV10": 0.86, "rev-vdW-DF2": 0.63, "optB88-vdW": 0.95, "spread": "0.32 eV (37%)"}, "vibrations": "calculated and estimated", "log10_rate_per_molecule_per_second": {"r²SCAN+rVV10": [0.4, 1.4, 2.0], "rev-vdW-DF2": [0.2, 1.2, 1.8], "optB88-vdW": [-0.1, 1.3, 1.9], "spread": [0.5, 0.2, 0.2]}, "notes_on_the_results": {"doubts": ["Its top has no imaginary vibration among the atoms that were moved, so it's very flat, or needs more of the face to move.", "One of its bonds parts where no saddle was located, so its saddle is that of another stage.", "This is of H₂'s binding. No bound state of the whole molecule was found.", "The layer is crowded, in that its weakest molecule gains 0.6 eV less than a lone one in r²SCAN+rVV10. Any one molecule's loss can relieve that, so a fast loss may only thin the layer."]}}}, "SiO₂": {"form": "a layer of SiC₃H₉ from SiMe₃(NMe₂), held by Si–O bonds, in place of some of the face's H (SiMe₃(NMe₂) + H* → SiC₃H₉* + C₂H₇N)", "molecules_in_the_cell": 4, "molecules_per_nm2": 2.8, "height_Å": 3.1, "bonds_to_the_face": {"Si–O": {"for_each_molecule": 1.0, "mean_Å": 1.67}}, "share_of_the_face_hidden_from_above": 0.79, "widest_opening_from_above_Å": 3.2, "widest_opening_with_one_missing_Å": 5.1, "face's_protons_left_in_the_cell": {"O–H": 2}, "energy_of_adding_the_first_eV": {"r²SCAN+rVV10": -1.06, "rev-vdW-DF2": -0.97, "optB88-vdW": -1.11, "HSE06-D3(BJ)": -1.12, "ωB97M-V": -1.06, "spread": "0.15 eV (14%)"}, "loss_by_heat": {"equation": "C₃H₉OSi* + H* → C₃H₁₀OSi", "doubts": ["Some of these results are doubtful; see the notes after them."], "top_eV": {"r²SCAN+rVV10": 1.49, "rev-vdW-DF2": 1.39, "optB88-vdW": 1.46, "HSE06-D3(BJ)": 1.59, "ωB97M-V": 1.52, "spread": "0.20 eV (13%)"}, "reaction_energy_with_the_by_product_in_the_gas_eV": {"r²SCAN+rVV10": 2.16, "rev-vdW-DF2": 1.95, "optB88-vdW": 2.21, "HSE06-D3(BJ)": 2.31, "ωB97M-V": 2.17, "spread": "0.36 eV (17%)"}, "vibrations": "calculated and estimated", "log10_rate_per_molecule_per_second": {"r²SCAN+rVV10": [-1.4, 2.0, 4.1], "rev-vdW-DF2": [-0.4, 2.7, 4.7], "optB88-vdW": [-1.5, 2.2, 4.3], "HSE06-D3(BJ)": [-2.5, 1.3, 3.5], "ωB97M-V": [-1.7, 1.8, 3.9], "spread": [2.1, 1.4, 1.2]}, "notes_on_the_results": {"doubts": ["Its top has no imaginary vibration among the atoms that were moved, so it's very flat, or needs more of the face to move.", "A path with a saddle 0.28 eV lower was passed over, for its poorer product or its other stages.", "The step C₃H₉OSi* + H* → C₃H₁₀OSi uses up a cell's 2 remaining acidic H, so by itself it can take at most 2 of its 4 molecules, and only thins the layer.", "The layer is crowded, in that its weakest molecule gains 0.4 eV less than a lone one in r²SCAN+rVV10. Any one molecule's loss can relieve that, so a fast loss may only thin the layer."]}}, "loss_by_H₂": {"equation": "C₃H₉Si* + H₂ → C₃H₁₀Si + H*", "doubts": ["Some of these results are doubtful; see the notes after them."], "top_eV": {"r²SCAN+rVV10": 2.46, "rev-vdW-DF2": 2.38, "optB88-vdW": 2.44, "HSE06-D3(BJ)": 2.45, "ωB97M-V": 2.59, "spread": "0.21 eV (9%)"}, "reaction_energy_with_the_by_product_in_the_gas_eV": {"rev-vdW-DF2": 1.13, "optB88-vdW": 1.4, "HSE06-D3(BJ)": 1.21, "ωB97M-V": 1.29}, "vibrations": "calculated", "log10_rate_per_molecule_per_second": {"rev-vdW-DF2": [-19.4, -14.2, -10.9], "optB88-vdW": [-20.0, -14.7, -11.3], "HSE06-D3(BJ)": [-14.7, -11.3], "ωB97M-V": [-21.4, -15.8, -12.2]}, "notes_on_the_results": {"doubts": ["The layer is crowded, in that its weakest molecule gains 0.4 eV less than a lone one in r²SCAN+rVV10. Any one molecule's loss can relieve that, so a fast loss may only thin the layer."]}}}}, "precursor_on_a_full_layer": {"oxidised Ru": {"note": "These take the layer as given, though r²SCAN+rVV10 doesn't show it to stay at 250 or 400 or 550 °C.", "cell": "1.57 nm², with 180 atoms in the slab and its layer, 1×1 k-points and a cutoff of 540 eV", "whole_molecule": {"held_by": "no bond or hydrogen bond, going by distances", "shortest_distances_Å": {"its Cl to an inhibitor's H": 2.85}, "height_of_its_Mo_above_the_undisturbed_layer's_highest_heavy_atom_Å": 1.9, "bader_charge_of_the_bound_molecule_e": -0.33, "binding_energy_eV": {"r²SCAN+rVV10": -0.71, "rev-vdW-DF2": -0.6, "optB88-vdW": -0.82, "spread": "0.22 eV (31%)"}, "vibrations": "estimated", "desorption": {"log10_prefactor_per_second_at_400_C": 16.8, "log10_rate_constant_per_second": {"r²SCAN+rVV10": [11.3, 12.6, "at once"], "rev-vdW-DF2": [12.4, "at once", "at once"], "optB88-vdW": [10.3, 11.8, 12.7], "spread": [2.1, null, null]}}}, "fastest_reaction_by_r²SCAN+rVV10_at_400_C": {"equation": "MoCl₅ → MoCl₄* + Cl*", "doubts": ["Some of these results are doubtful; see the notes after them."], "sort": "scission of its Mo–Cl bond", "lengths_at_its_top_Å": {"Mo–Cl, parting": 3.19}, "barrier_eV": {"r²SCAN+rVV10": 0.76, "rev-vdW-DF2": 1.14, "optB88-vdW": 1.09, "spread": "0.38 eV (50%)"}, "top_eV": {"r²SCAN+rVV10": 0.04, "rev-vdW-DF2": 0.54, "optB88-vdW": 0.27, "spread": "0.50 eV"}, "reaction_energy_eV": {"r²SCAN+rVV10": -0.57, "rev-vdW-DF2": -0.13, "optB88-vdW": -0.39, "spread": "0.44 eV (77%)"}, "vibrations": "from the clean face and estimated", "log10_prefactor_per_second_at_400_C": 11.0, "notes_on_the_results": {"doubts": ["By r²SCAN+rVV10 at 400 °C its product mostly falls back, so its rate rests on the assumed further step, and would be higher if that is quicker."]}}}, "SiO₂": {"note": "These take the layer as given, though r²SCAN+rVV10 doesn't show it to stay at 400 or 550 °C.", "cell": "1.45 nm², with 149 atoms in the slab and its layer, 1×1 k-points and a cutoff of 540 eV", "not_searched": ["The clean face's reaction MoCl₅ → MoCl₄* + Cl* wasn't searched here."], "whole_molecule": {"held_by": "no bond or hydrogen bond, going by distances", "shortest_distances_Å": {"its Cl to an inhibitor's H": 2.87}, "height_of_its_Mo_above_the_undisturbed_layer's_highest_heavy_atom_Å": 1.3, "bader_charge_of_the_bound_molecule_e": -0.01, "binding_energy_eV": {"r²SCAN+rVV10": -0.56, "rev-vdW-DF2": -0.51, "optB88-vdW": -0.76, "HSE06-D3(BJ)": -0.73, "spread": "0.25 eV (45%)"}, "vibrations": "estimated", "desorption": {"log10_rate_constant_per_second": {"r²SCAN+rVV10": [12.5, "at once", "at once"], "rev-vdW-DF2": [13.0, "at once", "at once"], "optB88-vdW": [10.6, 12.0, 12.8], "HSE06-D3(BJ)": [10.9, 12.2, 12.9], "spread": [2.4, null, null]}}}, "fastest_reaction_by_r²SCAN+rVV10_at_400_C": {"equation": "O–[C₃H₉Si]* + MoCl₅ → O–MoCl₄* + [C₃H₉Si]Cl, where the inhibitor's group is in square brackets", "sort": "an attack across the Si–O bond that anchors the inhibitor", "lengths_at_its_top_Å": {"Si–O, parting": 2.84, "Si–Cl, forming": 3.61, "Mo–O, forming": 1.97}, "barrier_eV": {"r²SCAN+rVV10": 1.67, "rev-vdW-DF2": 1.73, "optB88-vdW": 1.61, "HSE06-D3(BJ)": 1.74, "spread": "0.13 eV (8%)"}, "top_eV": {"r²SCAN+rVV10": 1.11, "rev-vdW-DF2": 1.22, "optB88-vdW": 0.86, "HSE06-D3(BJ)": 1.01, "spread": "0.36 eV (32%)"}, "reaction_energy_with_the_by_product_in_the_gas_eV": {"r²SCAN+rVV10": 0.11, "rev-vdW-DF2": 0.23, "optB88-vdW": 0.24, "HSE06-D3(BJ)": 0.0, "spread": "0.24 eV (218%)"}, "desorption_barrier_of_the_by_product_eV": {"r²SCAN+rVV10": 0.28, "rev-vdW-DF2": 0.19, "optB88-vdW": 0.57, "HSE06-D3(BJ)": 0.31, "spread": "0.38 eV (136%)"}, "vibrations": "estimated", "log10_prefactor_per_second_at_400_C": 12.2}, "other_reactions": [{"equation": "O–H* + MoCl₅ → O–MoCl₄* + HCl", "doubts": ["Some of these results are doubtful; see the notes after them."], "r²SCAN+rVV10": {"reaction_energy_with_the_by_product_in_the_gas_eV": 0.57}, "notes_on_the_results": {"doubts": ["Its saddle wasn't followed down to the reactants and the products."]}}]}}, "precursor_on_a_layer_with_one_molecule_missing": {"oxidised Ru": {"note": "These take the layer as given, though r²SCAN+rVV10 doesn't show it to stay at 250 or 400 or 550 °C.", "cell": "1.57 nm², with 168 atoms in the slab and its layer, 1×1 k-points and a cutoff of 540 eV", "doubts": ["Some of these results are doubtful; see the notes after them."], "whole_molecule": {"held_by": "bonding of its Mo to the face's O and bonding of its Cl to the face's Ru", "shortest_distances_Å": {"its Cl to the face's Ru": 2.35, "its Mo to the face's O": 1.74}, "height_of_its_Mo_above_the_undisturbed_layer's_highest_heavy_atom_Å": 0.0, "bader_charge_of_the_bound_molecule_e": -0.15, "binding_energy_eV": {"r²SCAN+rVV10": -1.54, "rev-vdW-DF2": -1.54, "optB88-vdW": -1.76, "spread": "0.22 eV (14%)"}, "vibrations": "estimated", "desorption": {"log10_prefactor_per_second_at_400_C": 19.0, "log10_rate_constant_per_second": {"r²SCAN+rVV10": [4.8, 7.9, 10.0], "rev-vdW-DF2": [4.7, 7.9, 9.9], "optB88-vdW": [2.6, 6.3, 8.6], "spread": [2.2, 1.6, 1.4]}}}, "fastest_reaction_by_r²SCAN+rVV10_at_400_C": {"equation": "MoCl₅ → MoCl₄* + Cl*", "doubts": ["Some of these results are doubtful; see the notes after them."], "sort": "scission of its Mo–Cl bond", "lengths_at_its_top_Å": {"Mo–Cl, parting": 3.27}, "barrier_eV": {"r²SCAN+rVV10": 0.12, "rev-vdW-DF2": 0.24, "optB88-vdW": 0.23, "spread": "0.12 eV (100%)"}, "top_eV": {"r²SCAN+rVV10": -1.41, "rev-vdW-DF2": -1.3, "optB88-vdW": -1.53, "spread": "0.23 eV (16%)"}, "reaction_energy_eV": {"r²SCAN+rVV10": -1.48, "rev-vdW-DF2": -1.27, "optB88-vdW": -1.51, "spread": "0.24 eV (16%)"}, "vibrations": "from the clean face and estimated", "log10_prefactor_per_second_at_400_C": 13.2, "notes_on_the_results": {"doubts": ["By r²SCAN+rVV10 at 400 °C its product mostly falls back, so its rate rests on the assumed further step, and would be higher if that is quicker.", "Other bonds changed too, or an inhibitor was pushed up, and the energies include that."]}}, "log10_rate_of_the_fastest_reaction_per_site_per_second": {"r²SCAN+rVV10": [-1.2, -4.1, -6.0], "rev-vdW-DF2": [-3.2, -5.6, -7.2], "optB88-vdW": [-2.3, -3.9, -5.8], "spread": [2.0, 1.7, 1.4]}, "other_reactions": [{"equation": "O–[C₃H₉Si]* + MoCl₅ → O–MoCl₄* + [C₃H₉Si]Cl, where the inhibitor's group is in square brackets", "doubts": ["Some of these results are doubtful; see the notes after them."], "r²SCAN+rVV10": {"reaction_energy_with_the_by_product_in_the_gas_eV": -1.32}, "notes_on_the_results": {"doubts": ["Its saddle wasn't followed down to the reactants and the products.", "The search drew one of the face's own O atoms 2.0 Å up, and the energies include that. No barrier to that was calculated.", "Other bonds changed too, or an inhibitor was pushed up, and the energies include that."]}}], "notes_on_the_results": {"doubts": ["A proton of the surface has already moved in the bound state, from which no path was searched, so a barrier from it is an upper limit, and a rate that waits on it a lower one.", "Other bonds changed too, or an inhibitor was pushed up, and the energies include that."]}}, "SiO₂": {"note": "These take the layer as given, though r²SCAN+rVV10 doesn't show it to stay at 400 or 550 °C.", "cell": "1.45 nm², with 137 atoms in the slab and its layer, 1×1 k-points and a cutoff of 540 eV", "not_searched": ["The clean face's reaction MoCl₅ → MoCl₄* + Cl* wasn't searched here."], "whole_molecule": {"held_by": "no bond or hydrogen bond, going by distances", "shortest_distances_Å": {"its Cl to the face's Si": 3.53}, "height_of_its_Mo_above_the_undisturbed_layer's_highest_heavy_atom_Å": 0.4, "bader_charge_of_the_bound_molecule_e": 0.0, "binding_energy_eV": {"r²SCAN+rVV10": -0.66, "rev-vdW-DF2": -0.58, "optB88-vdW": -0.86, "HSE06-D3(BJ)": -0.81, "spread": "0.28 eV (42%)"}, "vibrations": "estimated", "desorption": {"log10_prefactor_per_second_at_400_C": 16.5, "log10_rate_constant_per_second": {"r²SCAN+rVV10": [11.6, 12.7, "at once"], "rev-vdW-DF2": [12.4, "at once", "at once"], "optB88-vdW": [9.6, 11.2, 12.2], "HSE06-D3(BJ)": [10.1, 11.6, 12.5], "spread": [2.8, null, null]}}}, "fastest_reaction_by_r²SCAN+rVV10_at_400_C": {"equation": "O–H* + MoCl₅ → O–MoCl₄* + HCl", "sort": "exchange of its Cl with the face's O–H", "lengths_at_its_top_Å": {"O–H, parting": 1.31, "H–Cl, forming": 1.47, "Mo–O, forming": 1.99}, "barrier_eV": {"r²SCAN+rVV10": 0.84, "rev-vdW-DF2": 0.98, "optB88-vdW": 0.98, "HSE06-D3(BJ)": 1.0, "spread": "0.16 eV (19%)"}, "top_eV": {"r²SCAN+rVV10": 0.18, "rev-vdW-DF2": 0.41, "optB88-vdW": 0.12, "HSE06-D3(BJ)": 0.19, "spread": "0.29 eV (161%)"}, "reaction_energy_with_the_by_product_in_the_gas_eV": {"r²SCAN+rVV10": 0.12, "rev-vdW-DF2": 0.32, "optB88-vdW": 0.11, "HSE06-D3(BJ)": 0.03, "spread": "0.29 eV (242%)"}, "vibrations": "calculated and from the clean face and estimated", "log10_prefactor_per_second_at_400_C": 12.1, "notes_on_the_results": {"doubts": ["In DFT its products didn't keep the equation's bonds while they lay together on the surface, so only their energy apart is given."]}}, "log10_rate_of_the_fastest_reaction_per_site_per_second": {"r²SCAN+rVV10": [-2.1, -1.8, -1.5], "rev-vdW-DF2": [-4.3, -3.5, -3.0], "optB88-vdW": [-1.5, -1.3, -1.2], "HSE06-D3(BJ)": [-2.2, -1.9, -1.6], "spread": [2.8, 2.2, 1.8]}, "other_reactions": [{"equation": "O–[C₃H₉Si]* + MoCl₅ → O–MoCl₄* + [C₃H₉Si]Cl, where the inhibitor's group is in square brackets", "doubts": ["Some of these results are doubtful; see the notes after them."], "r²SCAN+rVV10": {"reaction_energy_with_the_by_product_in_the_gas_eV": -0.05}, "notes_on_the_results": {"doubts": ["Its saddle wasn't followed down to the reactants and the products."]}}]}}, "comparison": {"about": "These are calculated steps on ideal slabs, and no forecast of whether or where a film grows, even where the methods agree. A rule that we built on such steps called 22 of 50 published cases of selective deposition rightly (44%), where always saying “no selectivity” gets 25. What follows comes from the same states as the rates above. The precursor's uptake is how often an empty site gains it for at least a second. Where the bound molecule stays that long, every collision is assumed to count, less any that a calculated saddle before that state turns back. Otherwise it's the collisions times the chance of its likeliest reaction that leaves its central atom there. It has a range where a product can fall back or carry that atom off, or where the whole molecule, if it ignored its neighbours, would fill most sites but leaves within a second, as the further step that uses that state up takes a second or no time. Where r²SCAN+rVV10 has a by-product leave within that second, its calculated exit is the further step, and gives no range. By our own criterion the inhibitor stays where a lone molecule takes the layer's form within 100 s at 100 Pa, and then can't return to the gas within a second. A form that loses an H to a metal, or an acidic one to a bare metallic nitride's N or a metal's adsorbed O (whose hop to the metal is assumed), stays instead unless it's over 0.2 eV uphill in free energy, with that H adsorbed or gone as H₂ at 0.1 Pa, and always where we lack the H's energy. The layer is then taken to be complete, unless heat removes one of its molecules, or takes one over the top of a scission on a metal (other than a β hydrogen's), within a second, which may only thin it, and the precursor then has no rate. Nor has it where a form that wouldn't last crosses such a top, or loses one of two fragments other than H, sooner than it returns to the gas. Otherwise, where no form stays the surface is taken to be clean, though a few molecules may still break there, and where only another form does, whose layer wasn't calculated, the precursor has no rate. A layer is full by our own cut-off on what a further molecule gains, and a missing molecule's site is as it was before the inhibitor came. Further bonds, cross-links and reactions of a molecule's leftover ligands are left out, and only a few sorts of loss were searched. A form that has given off a by-product is assumed not to return, though on a hydroxylated oxide it might, by taking a neighbouring OH's proton.", "the_inhibitor's_fate": {"oxidised Ru": {"r²SCAN+rVV10": ["is thinned by heat", "is thinned by heat", "is thinned by heat"], "rev-vdW-DF2": ["is thinned by heat", "is thinned by heat", "is thinned by heat"], "optB88-vdW": ["is thinned by heat", "is thinned by heat", "is thinned by heat"]}, "SiO₂": {"r²SCAN+rVV10": ["stays", "is thinned by heat", "is thinned by heat"], "rev-vdW-DF2": ["stays", "is thinned by heat", "is thinned by heat"], "optB88-vdW": ["stays", "is thinned by heat", "is thinned by heat"], "HSE06-D3(BJ)": ["stays", "is thinned by heat", "is thinned by heat"], "ωB97M-V": ["stays", "is thinned by heat", "is thinned by heat"]}}, "log10_of_the_precursor's_uptake_on_oxidised Ru_over_that_on_SiO₂": {"without the inhibitor": {"r²SCAN+rVV10": [1.0, 1.8, "0.1 to 2.2"], "rev-vdW-DF2": [2.0, "-0.5 to 2.5", "-3.0 to 2.8"], "optB88-vdW": [0.0, "-0.8 to 0.4", "-3.3 to 1.0"], "spread": [2.0, 2.6, 3.4]}}, "at_400_C": {"the inhibitor": "By r²SCAN+rVV10, on oxidised Ru the inhibitor is thinned by heat, and on SiO₂ it is thinned by heat. On oxidised Ru heat removes a better-held molecule of the layer in very roughly 10^-5 s (C₃H₉OSi* + H* → C₃H₁₀OSi, +2.1 eV), but that uses up the acidic H, and so only thins it. What that leaves can differ from the calculated gap. On oxidised Ru H₂ removes a better-held molecule of the layer in very roughly 10^-1 s (C₃H₉OSi* + H₂ → C₃H₁₀OSi + H*, +0.9 eV), which may only thin it, as it's crowded. What that leaves can differ from the calculated gap. On SiO₂ the inhibitor's own barrier is rough, as its top is no saddle. On SiO₂ heat removes a better-held molecule of the layer in very roughly 10^-2 s (C₃H₉OSi* + H* → C₃H₁₀OSi, +2.2 eV), but that uses up the acidic H, and so only thins it. What that leaves can differ from the calculated gap.", "without the inhibitor": "By r²SCAN+rVV10, on oxidised Ru the precursor binds by 2.7 eV and stays, and is assumed to be taken up at every collision, which is an upper limit, as any barrier on its way in is left out. On oxidised Ru the face has to rearrange to reach its bound state. On SiO₂ the precursor is taken up by reacting (O–H* + MoCl₅ → O–MoCl₄* + HCl), at about 10^2 s⁻¹. On SiO₂ that reaction may have an easier way than the one that is given, so the rate may be too low. Its calculated uptake is at least tenfold faster on oxidised Ru by r²SCAN+rVV10, but left undecided between the two by rev-vdW-DF2, but within tenfold on the two by optB88-vdW. It's over 1 s⁻¹ on both by all 3 methods."}}}